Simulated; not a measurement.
{"series": "the O 1s line of O that is bonded to two Si and one Hf at an interface, from that of the amorphous SiO₂ there, by the stack", "what_changes": "the stack, and the atom's own place and strain", "about": "These values are gathered from the members' own records, and the series may have further members that aren't given here. A pair of members is compared in the methods that have both. The methods disagree on it if two put it in opposite orders, each by more than any stated margin, and it's otherwise too close to tell if one is within that margin. Signs are counted likewise. A percentage is null where the mean size is within the margin. Agreement between methods doesn't show that they're right.", "quantities": [{"quantity": "its shift, in eV", "methods_and_checks": [{"for": ["O153 in a stack of HfO₂/SiO₂ on Si(110), 0.5 Å into the amorphous SiO₂ from interface 2", "O182 in a stack of HfO₂/nitrided SiO₂ on Si(001), 0.2 Å into the amorphous SiO₂ from interface 3", "O208 in a stack of HfO₂/nitrided SiO₂ on Si(001), 2.3 Å into the amorphous SiO₂ from interface 2", "O244 in a stack of Al-doped HfO₂/SiO₂ on Si(001), 0.8 Å into the amorphous SiO₂ from interface 3", "O258 in a stack of HfO₂/SiO₂ on Si(001), 0.9 Å into the amorphous SiO₂ from interface 3", "O272 in a stack of HfO₂/SiO₂ on Si(001) (model 2), 1.6 Å into the amorphous SiO₂ from interface 3"], "about": "XPS binding energies by ΔSCF in VASP 6.6.1, with plane waves to 420 eV and PAW potentials, in the screened hybrid HSE06, the meta-GGA r²SCAN and the GGA PBEsol, each self-consistent. A binding energy is the total energy with one core electron taken from one atom, less the ground state's, with the atoms held. The valence electrons relax about the hole. The hole is spherical and has no spin, and the other core electrons are frozen, so there are no multiplets, spin–orbit splittings, satellites or widths. The structures were relaxed beforehand in our DFT code's HSE06. The runs have the one k-point (¼, ¼, ¼). The electron leaves the cell, and the hole's periodic images are removed by this study's own solution of Komsa and Pasquarello's model, with the layers' calculated optical permittivities. That leaves a lone hole at its nearest interface, with the thick layer on each side going on for ever, and with any layer of under 8.5 Å between them as it is. No layer has free carriers. Each binding energy is calculated as a difference from the same line in a gas, and put on an absolute scale by the measured O 1s at 539.9 eV in H₂O (as given in Huang, J. Chem. Theory Comput., 20, 7990, 2024). A shift uses no measured value. The valence edge of Si is its bulk's, at the layer's middle in the clean stack, in each functional's own bands, and a crystal's includes spin–orbit coupling. Its distance from this cell's last filled level is our DFT code's, with r²SCAN's for PBEsol. A measurement from the Fermi level is higher by that level's height over the edge. Against measurements, this study's HSE06 values (r²SCAN's at metals) were off on average by 0.32 eV (28.4%) in 55 shifts of atoms at interfaces or defects (with the right sign in 50 of the 51 of 0.3 eV or more), 0.33 eV (12.1%) in 16 shifts between layers (with the right sign in 16 of the 16 of 0.3 eV or more) and 0.42 eV (42% of a typical shift of 1 eV) in 38 lines counted from another element's or from a metal's Fermi level. Our marks are 25% with nine right signs in ten for each of the first two groups, and 0.5 eV for the third. By those, the first misses. Without GeO₂'s values, whose miss led us to change Ge's PAW file, the first group was 0.29 eV (26.6%) off, and the first misses. 49 more measured values have no calculated one. A measured peak's assignment to a bonding is itself often inferred, and some were measured on another shell, as Ga's and Ge's 3d. Of the shifts in the first two groups, O's 12 were 0.50 eV (32.1%) off. As a test of the frozen core, HSE06's shifts between gas molecules were set against all-electron ΔSCF in PySCF: O 1s was, on average over 15 shifts, 0.02 eV (1%) off. Each value is one atom's, in one small model, and atoms of one bonding differ by a few tenths of an eV in a glass. The core is frozen but for the hole."}, {"for": ["O192 in a stack of HfO₂/SiO₂ on Si₀.₅Ge₀.₅(001), 0.6 Å into the amorphous SiO₂ from interface 3"], "about": "XPS binding energies by ΔSCF in VASP 6.6.1, with plane waves to 420 eV and PAW potentials, in the screened hybrid HSE06, the meta-GGA r²SCAN and the GGA PBEsol, each self-consistent. A binding energy is the total energy with one core electron taken from one atom, less the ground state's, with the atoms held. The valence electrons relax about the hole. The hole is spherical and has no spin, and the other core electrons are frozen, so there are no multiplets, spin–orbit splittings, satellites or widths. The structures were relaxed beforehand in our DFT code's HSE06. The runs have the one k-point (¼, ¼, ¼). The electron leaves the cell, and the hole's periodic images are removed by this study's own solution of Komsa and Pasquarello's model, with the layers' calculated optical permittivities. That leaves a lone hole at its nearest interface, with the thick layer on each side going on for ever, and with any layer of under 8.5 Å between them as it is. No layer has free carriers. Each binding energy is calculated as a difference from the same line in a gas, and put on an absolute scale by the measured O 1s at 539.9 eV in H₂O (as given in Huang, J. Chem. Theory Comput., 20, 7990, 2024). A shift uses no measured value. The valence edge of Si₀.₅Ge₀.₅ is its bulk's, at the layer's middle in the clean stack, in each functional's own bands, and a crystal's includes spin–orbit coupling. Its distance from this cell's last filled level is our DFT code's, with r²SCAN's for PBEsol. A measurement from the Fermi level is higher by that level's height over the edge. Against measurements, this study's HSE06 values (r²SCAN's at metals) were off on average by 0.32 eV (28.4%) in 55 shifts of atoms at interfaces or defects (with the right sign in 50 of the 51 of 0.3 eV or more), 0.33 eV (12.1%) in 16 shifts between layers (with the right sign in 16 of the 16 of 0.3 eV or more) and 0.42 eV (42% of a typical shift of 1 eV) in 38 lines counted from another element's or from a metal's Fermi level. Our marks are 25% with nine right signs in ten for each of the first two groups, and 0.5 eV for the third. By those, the first misses. Without GeO₂'s values, whose miss led us to change Ge's PAW file, the first group was 0.29 eV (26.6%) off, and the first misses. 49 more measured values have no calculated one. A measured peak's assignment to a bonding is itself often inferred, and some were measured on another shell, as Ga's and Ge's 3d. Of the shifts in the first two groups, O's 12 were 0.50 eV (32.1%) off. As a test of the frozen core, HSE06's shifts between gas molecules were set against all-electron ΔSCF in PySCF: O 1s was, on average over 15 shifts, 0.02 eV (1%) off. Each value is one atom's, in one small model, and atoms of one bonding differ by a few tenths of an eV in a glass. The core is frozen but for the hole."}, {"for": ["O192 in a stack of HfO₂/SiO₂ on Si₀.₇₅Ge₀.₂₅(001), 0.6 Å into the amorphous SiO₂ from interface 3"], "about": "XPS binding energies by ΔSCF in VASP 6.6.1, with plane waves to 420 eV and PAW potentials, in the screened hybrid HSE06, the meta-GGA r²SCAN and the GGA PBEsol, each self-consistent. A binding energy is the total energy with one core electron taken from one atom, less the ground state's, with the atoms held. The valence electrons relax about the hole. The hole is spherical and has no spin, and the other core electrons are frozen, so there are no multiplets, spin–orbit splittings, satellites or widths. The structures were relaxed beforehand in our DFT code's HSE06. The runs have the one k-point (¼, ¼, ¼). The electron leaves the cell, and the hole's periodic images are removed by this study's own solution of Komsa and Pasquarello's model, with the layers' calculated optical permittivities. That leaves a lone hole at its nearest interface, with the thick layer on each side going on for ever, and with any layer of under 8.5 Å between them as it is. No layer has free carriers. Each binding energy is calculated as a difference from the same line in a gas, and put on an absolute scale by the measured O 1s at 539.9 eV in H₂O (as given in Huang, J. Chem. Theory Comput., 20, 7990, 2024). A shift uses no measured value. The valence edge of Si₀.₇₅Ge₀.₂₅ is its bulk's, at the layer's middle in the clean stack, in each functional's own bands, and a crystal's includes spin–orbit coupling. Its distance from this cell's last filled level is our DFT code's, with r²SCAN's for PBEsol. A measurement from the Fermi level is higher by that level's height over the edge. Against measurements, this study's HSE06 values (r²SCAN's at metals) were off on average by 0.32 eV (28.4%) in 55 shifts of atoms at interfaces or defects (with the right sign in 50 of the 51 of 0.3 eV or more), 0.33 eV (12.1%) in 16 shifts between layers (with the right sign in 16 of the 16 of 0.3 eV or more) and 0.42 eV (42% of a typical shift of 1 eV) in 38 lines counted from another element's or from a metal's Fermi level. Our marks are 25% with nine right signs in ten for each of the first two groups, and 0.5 eV for the third. By those, the first misses. Without GeO₂'s values, whose miss led us to change Ge's PAW file, the first group was 0.29 eV (26.6%) off, and the first misses. 49 more measured values have no calculated one. A measured peak's assignment to a bonding is itself often inferred, and some were measured on another shell, as Ga's and Ge's 3d. Of the shifts in the first two groups, O's 12 were 0.50 eV (32.1%) off. As a test of the frozen core, HSE06's shifts between gas molecules were set against all-electron ΔSCF in PySCF: O 1s was, on average over 15 shifts, 0.02 eV (1%) off. Each value is one atom's, in one small model, and atoms of one bonding differ by a few tenths of an eV in a glass. The core is frozen but for the hole."}], "members": [{"member": "O153 in a stack of HfO₂/SiO₂ on Si(110), 0.5 Å into the amorphous SiO₂ from interface 2", "HSE06": 0.81, "r²SCAN": 0.77, "PBEsol": 0.76}, {"member": "O182 in a stack of HfO₂/nitrided SiO₂ on Si(001), 0.2 Å into the amorphous SiO₂ from interface 3", "HSE06": 0.6, "r²SCAN": 0.58, "PBEsol": 0.55}, {"member": "O192 in a stack of HfO₂/SiO₂ on Si₀.₅Ge₀.₅(001), 0.6 Å into the amorphous SiO₂ from interface 3", "HSE06": 0.51, "r²SCAN": 0.47, "PBEsol": 0.45}, {"member": "O192 in a stack of HfO₂/SiO₂ on Si₀.₇₅Ge₀.₂₅(001), 0.6 Å into the amorphous SiO₂ from interface 3", "HSE06": 0.57, "r²SCAN": 0.52, "PBEsol": 0.5}, {"member": "O208 in a stack of HfO₂/nitrided SiO₂ on Si(001), 2.3 Å into the amorphous SiO₂ from interface 2", "HSE06": 0.19, "r²SCAN": 0.19, "PBEsol": 0.17}, {"member": "O244 in a stack of Al-doped HfO₂/SiO₂ on Si(001), 0.8 Å into the amorphous SiO₂ from interface 3", "HSE06": 0.88, "r²SCAN": 0.83, "PBEsol": 0.75}, {"member": "O258 in a stack of HfO₂/SiO₂ on Si(001), 0.9 Å into the amorphous SiO₂ from interface 3", "HSE06": 0.73, "r²SCAN": 0.69, "PBEsol": 0.66}, {"member": "O272 in a stack of HfO₂/SiO₂ on Si(001) (model 2), 1.6 Å into the amorphous SiO₂ from interface 3", "note": "The disorder of so small a cell leaves a built-in field of about 0.6 V/nm in the film, in HSE06, which shifts its levels with depth.", "HSE06": 0.61, "r²SCAN": 0.6, "PBEsol": 0.59}], "agreement": {"margin": 0.1, "all methods": {"on_each_member's_sign": {"agree": 8, "disagree": 0}, "on_each_pair's_order": {"agree": 18, "disagree": 0, "too_close_to_tell": 10}}, "r²SCAN against HSE06": {"on_each_member's_sign": {"agree": 8, "disagree": 0}, "on_each_pair's_order": {"agree": 19, "disagree": 0, "too_close_to_tell": 9}, "mean_difference": -0.0313, "mean_absolute_difference_as_percent_of_the_mean_size": 5.1, "mean_absolute_difference_in_changes_between_members_as_percent_of_their_mean_size": 8.9}, "PBEsol against HSE06": {"on_each_member's_sign": {"agree": 8, "disagree": 0}, "on_each_pair's_order": {"agree": 18, "disagree": 0, "too_close_to_tell": 10}, "mean_difference": -0.0587, "mean_absolute_difference_as_percent_of_the_mean_size": 9.6, "mean_absolute_difference_in_changes_between_members_as_percent_of_their_mean_size": 16.0}}}]}